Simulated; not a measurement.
{"formula": "YScCu2Ga2", "space_group": "P-3m1", "property": "optical response and colour of a metal", "method": {"name": "r²SCAN", "program": "dft", "known_error": "In our tests on 21 metals, its reflectance near 633 nm missed the measured one by 4 percentage points in the median, but by 19 to 28 in copper, TiN and AuAl₂, and in an earlier test by 38 in VN."}, "notes": ["The spectrum is that of independent particles, without local fields or spin–orbit coupling. The free electrons' damping isn't calculated, but taken as 0.1 eV. The transitions between bands are smeared by 0.1 eV, and their lifetimes, which would smooth peaks and dips, are left out.", "A reflectance is a flat surface's at normal incidence, and the colour is that of its mirror reflection in daylight. They and ε are means over polarisations. The film is free-standing and has that mean ε, and the sunlight is AM1.5G. The sphere is far smaller than the wavelength, and a value for a range is a mean over photon energy.", "r²SCAN puts the filled d bands of Cu too high, so any transitions from them begin too low, in a true metal by some tenths of an eV.", "The lowest plasmon is taken as the first energy at which ε₁ rises through zero with an ε₂ under 2, or under 5 if that zero is sharp. The strongest peak of energy loss can lie far higher. Over 8 eV ε₁ often grazes zero, so the plasmon can be many eV wide, and another zero could have counted. Its energy hasn't been tested against measurement."], "structure": {"cell": {"a": 4.259, "c": 6.784}, "sites": [["Y", "1a", 0, 0, 0], ["Sc", "1b", 0, 0, 0.5], ["Cu", "2d", "1/3", "2/3", 0.2935], ["Ga", "2d", "1/3", "2/3", 0.7154]], "relaxed_in": "r²SCAN", "starting_structure": "a calculated one from the Alexandria database"}, "values": {"unscreened_plasma_energy_of_free_electrons_eV": 4.05, "least_unscreened_plasma_energy_over_polarisations_eV": 3.88, "polarisation_of_plasmon_and_onset": "none, as they are those of the mean ε", "lowest_plasmon_eV": 13.76, "interband_onset_eV": null, "reflectance_percent": {"450 nm": 39, "550 nm": 47, "633 nm": 57, "650 nm": 59}, "permittivity_at_633_nm": {"ε1": -6.7, "ε2": 13}, "interband_ε2": {"0.5 eV": 27, "0.75 eV": 37, "1 eV": 44, "1.25 eV": 29, "1.5 eV": 22, "2 eV": 12, "3 eV": 7.8, "5 eV": 10}, "plasmonic_quality_−ε1/ε2_at_633_nm": 0.5, "colour_CIELAB": {"L*": 75, "a*": 5, "b*": 10, "C*": 12}, "sunlight_absorbed_by_an_opaque_piece_percent": 44, "daylight_through_a_10_nm_film_percent": 40, "width_of_hyperbolic_range_eV": 0.0, "absorption_of_a_small_sphere_in_water_um2_per_um3": {"400 to 700 nm": 23, "700 to 1350 nm": 6.0}, "mean_interband_ε2_from_800_to_2500_nm": 34}, "ground_state": {"method": "r²SCAN", "program": "dft", "energy_above_hull_meV_per_atom": 0, "magnetic_order": "none"}, "notes_on_the_results": {"notes": ["The free electrons' plasma energy is 4.05 eV (4.1 across c and 3.9 along c). The mean ε₁ first rises through zero at 0.64 eV, but with an ε₂ of 35 that is too damped to count as a plasmon. The lowest zero that is sharp, or has little loss, is the plasmon at 13.76 eV.", "Up to 8 eV, the mean ε₂ of the transitions between bands has local peaks of 50 at 0.9 eV and 11 at 5.8 eV. It is already over 1 at 0.3 eV, the lowest energy that is looked at, so no onset is given. A clear window, in which it stays under 1 just above the plasmon, is looked for only where the plasmon lies under 5 eV.", "At 633 nm, by axis, ε is −3.6 + 10i across c and −13 + 20i along c. Depending on the polarisation, it reflects 51% across c and 68% along c, a contrast of 17 points.", "The absorption of a small sphere of it in water has no strong, clear peak between 0.5 and 5 eV, but rises to 49 μm² per μm³ by 5 eV. The sphere's plasmon needs ε₁ near −3.5 and a small ε₂.", "From 2.29 eV to 3.52 eV, ε₁ is negative for one polarisation and positive for another, and that is the widest of several such stretches. But to count as hyperbolic it has to be larger in size than ε₂ in both, and no such range is 0.05 eV wide. Within that stretch it comes nearest at 2.83 eV, where ε is 3.0 + 7.8i across c and −3.1 + 8.3i along c."]}, "run_times": {"this_property": ["r²SCAN single point with independent-particle optics (6 atoms, 700 k-points, 42 empty bands, k·p interpolation between the k-points): 10 min on 4 vCPUs (AMD EPYC)."]}}